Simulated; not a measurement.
{"formula": "Fe2GeSi", "space_group": "P4/mmm", "property": "orbital make-up of the electronic states", "method": {"name": "r²SCAN, with Löwdin's projections of the states", "program": "our DFT code", "known_error": "In our tests on 61 crystals, our DFT code and VASP agreed within 0.05 eV on a centre and 1 point on a share nine times in ten, but another choice of orbitals often changes a share by 10 to 60% of itself, and typically moves a centre by 0.1 eV, or by 0.3 for an early metal's d and 0.7 for a metal's p."}, "notes": ["Our DFT code projects the states on free atoms' orbitals, made orthogonal by Löwdin's method, and our own script averages over energy, so counts and shares are approximate.", "A shell's centre is the mean energy of the middle 80% of its filled states, over all its element's atoms, and its marks are the means around their 10% and 90% points. Its count includes its share of the bonds, so a formally empty shell has one too.", "Energies are from the Fermi level, and states are counted down to −12 eV, or −17 for Ge 4s, Ge 4p and Si 3p. A shell may have gaps between its marks, so its centre is a mean and needn't be a level. Weight in a distant band can pull a mark far out, and the centre too.", "Densities of states are of both spins, and are converged to about 5%, except beside narrow peaks and in dips. Those at the Fermi level are averaged over about 0.1 eV, so beside a steep edge they take in its tail.", "The rest of the states lies in shells that aren't named, such as most elements' outer s, or in no orbital, as between the atoms. Most metals' empty p shells aren't projected on, so their neighbours' counts and shares take in part of that weight.", "The remaining notes are on the crystal's structure and ground state.", "r²SCAN puts the magnetic metals Cr, Fe and Co too low in energy beside many of their compounds, so one that has been made can seem unstable, most of all where that element is among its competing phases."], "structure": {"cell": {"a": 2.789, "c": 5.61}, "sites": [["Fe", "2g", 0, 0, 0.2593], ["Ge", "1c", 0.5, 0.5, 0], ["Si", "1d", 0.5, 0.5, 0.5]], "relaxed_in": "r²SCAN", "starting_structure": "a calculated one from the Alexandria database"}, "values": {"filled_shells": {"Fe 3d": {"electrons_per_atom": 7.2, "centre_eV": -2.34, "lower_mark_eV": -5.3, "upper_mark_eV": -1.1}, "Ge 4s": {"electrons_per_atom": 1.3, "centre_eV": -10.63, "lower_mark_eV": -13.7, "upper_mark_eV": -4.7}, "Ge 4p": {"electrons_per_atom": 2.8, "centre_eV": -5.91, "lower_mark_eV": -10.8, "upper_mark_eV": -2.3}, "Si 3p": {"electrons_per_atom": 2.8, "centre_eV": -5.8, "lower_mark_eV": -10.3, "upper_mark_eV": -2.3}}, "states_at_the_fermi_level_per_eV_per_atom": 0.11, "mean_states_per_eV_per_atom_in_ranges_from_the_fermi_level": {"−1.5 to 0 eV": 0.66, "−0.3 to 0 eV": 0.11, "0 to 0.3 eV": 0.29, "0 to 1.5 eV": 0.67}, "shares_at_the_fermi_level_percent": {"Fe 3d": 59, "Ge 4s": 12, "Ge 4p": 8, "Si 3p": 6, "the rest": 15}, "states_at_the_fermi_level_per_eV_per_atom_of_its_element": {"Fe 3d": 0.13, "Ge 4s": 0.049, "Ge 4p": 0.032, "Si 3p": 0.027}}, "ground_state": {"method": "r²SCAN", "program": "our DFT code", "energy_above_hull_meV_per_atom": 231, "magnetic_order": "none"}, "notes_on_the_results": {"notes": ["Within 1.5 eV of the Fermi level the density of states, per eV and atom and averaged over about 0.1 eV, is highest (1.92) at the lower end of that range. Within 1.5 eV of the Fermi level it is lowest (0.10) at −0.10 eV."]}, "run_times": {"this_property": ["Our DFT code, r²SCAN single point with density of states (4 atoms, 1,183 k-points, 6,348-point k-mesh for the density of states): 17 s on 4 vCPUs (AMD EPYC)."]}}